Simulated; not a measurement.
{"formula": "Zr3NiPtAuZn3", "space_group": "P-6", "property": "orbital make-up of the electronic states", "method": {"name": "r²SCAN, with Löwdin's projections of the states", "program": "our DFT code", "known_error": "In our tests on 61 crystals, our DFT code and VASP agreed within 0.05 eV on a centre and 1 point on a share nine times in ten, but another choice of orbitals often changes a share by 10 to 60% of itself, and typically moves a centre by 0.1 eV, or by 0.3 for an early metal's d and 0.7 for a metal's p."}, "notes": ["Our DFT code projects the states on free atoms' orbitals, made orthogonal by Löwdin's method, and our own script averages over energy, so counts and shares are approximate.", "A shell's centre is the mean energy of the middle 80% of its filled states, over all its element's atoms, and its marks are the means around their 10% and 90% points. Its count includes its share of the bonds, so a formally empty shell has one too.", "In our tests against measurement (in arXiv:1505.05245 and arXiv:2007.11150), r²SCAN put the d states of Zn and Cd 1.6 to 3.2 eV too high.", "Energies are from the Fermi level, and states are counted down to −12 eV, or −17 for Zr 4d and Zn 3d. A shell may have gaps between its marks, so its centre is a mean and needn't be a level. Weight in a distant band can pull a mark far out, and the centre too.", "Densities of states are of both spins, and are converged to about 5%, except beside narrow peaks and in dips. Those at the Fermi level are averaged over about 0.1 eV, so beside a steep edge they take in its tail.", "The rest of the states lies in shells that aren't named, such as most elements' outer s, or in no orbital, as between the atoms. Most metals' empty p shells aren't projected on, so their neighbours' counts and shares take in part of that weight.", "These states are calculated without spin–orbit coupling, which would split Au 5d and Pt 5d."], "structure": {"cell": {"a": 7.137, "c": 3.463}, "sites": [["Zr", "3j", 0.0688, 0.3233, 0], ["Ni", "1b", 0, 0, 0.5], ["Pt", "1d", "1/3", "2/3", 0.5], ["Au", "1e", "2/3", "1/3", 0], ["Zn", "3k", 0.3877, 0.3244, 0.5]], "relaxed_in": "r²SCAN", "starting_structure": "a calculated one from the Open Quantum Materials Database"}, "values": {"filled_shells": {"Zr 4d": {"electrons_per_atom": 3.3, "centre_eV": -2.34, "lower_mark_eV": -5.7, "upper_mark_eV": -0.3}, "Ni 3d": {"electrons_per_atom": 8.8, "centre_eV": -2.33, "lower_mark_eV": -3.1, "upper_mark_eV": -1.4}, "Pt 5d": {"electrons_per_atom": 8.9, "centre_eV": -4.06, "lower_mark_eV": -5.3, "upper_mark_eV": -2.6}, "Au 5d": {"electrons_per_atom": 9.6, "centre_eV": -5.38, "lower_mark_eV": -7.1, "upper_mark_eV": -4.1}, "Zn 3d": {"electrons_per_atom": 9.9, "centre_eV": -7.37, "lower_mark_eV": -7.6, "upper_mark_eV": -6.7}}, "states_at_the_fermi_level_per_eV_per_atom": 0.57, "mean_states_per_eV_per_atom_in_ranges_from_the_fermi_level": {"−1.5 to 0 eV": 0.58, "−0.3 to 0 eV": 0.57, "0 to 0.3 eV": 0.58, "0 to 1.5 eV": 0.57}, "shares_at_the_fermi_level_percent": {"Zr 4d": 54, "Ni 3d": 8, "Pt 5d": 3, "Au 5d": 1, "Zn 3d": 1, "the rest": 34}, "states_at_the_fermi_level_per_eV_per_atom_of_its_element": {"Zr 4d": 0.92, "Ni 3d": 0.42, "Pt 5d": 0.14, "Au 5d": 0.07, "Zn 3d": 0.009}}, "ground_state": {"method": "r²SCAN", "program": "our DFT code", "energy_above_hull_meV_per_atom": 0, "magnetic_order": "none"}, "notes_on_the_results": {"notes": ["Within 1.5 eV of the Fermi level the density of states, per eV and atom and averaged over about 0.1 eV, is highest (0.92) at the upper end of that range. Within 1.5 eV of the Fermi level it is lowest (0.32) at +0.40 eV."]}, "run_times": {"this_property": ["Our DFT code, r²SCAN single point with density of states (9 atoms, 360 k-points, 2,299-point k-mesh for the density of states): 32 s on 16 vCPUs (AMD EPYC)."]}}